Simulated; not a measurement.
{"formula": "CsPTeO5", "space_group": "P-1", "property": "spin–orbit splittings at the band edges", "method": {"name": "r²SCAN with spin–orbit coupling", "program": "dft", "known_error": "In our tests on 11 semiconductors with no atom heavier than tellurium, r²SCAN's split-off energies were typically 5% under the measured ones (in Carrier and Wei, arXiv:cond-mat/0403409), while its gaps are usually too narrow, and its spin splittings have had only one test against measurement (Sakano et al., arXiv:1205.3005)."}, "notes": ["The bands, and so the gap, were made self-consistent with spin–orbit coupling, with no atom moved.", "The crystal has an inversion, which with time reversal keeps every level twofold, so no band's spins are split.", "Coordinates of k are in the reciprocal axes of the conventional cell.", "The remaining notes are on the crystal's structure and ground state.", "The gap in r²SCAN is typically 20 to 30% too narrow, by our tests."], "values": {"r²SCAN_gap_without_the_coupling_eV": 4.5, "r²SCAN_gap_with_the_coupling_eV": 4.46, "valence_top_at": "near k = (−0.44, 0.31, 0.38)", "conduction_bottom_at": "near k = (−0.15, 0.21, 0.48)", "valence_spin_splitting_meV": 0, "valence_spin_splitting_coefficient_α_eV_Å": 0, "conduction_spin_splitting_meV": 0, "conduction_spin_splitting_coefficient_α_eV_Å": 0}, "structure": {"cell": {"a": 6.576, "b": 7.312, "c": 7.585, "alpha": 103.03, "beta": 114.08, "gamma": 106.83}, "sites": [["Cs", "2i", 0.187, 0.0351, 0.3263], ["P", "2i", 0.3217, 0.5119, 0.1707], ["Te", "2i", 0.1806, 0.5841, 0.7502], ["O", "2i", 0.0424, 0.6716, 0.4791], ["O", "2i", 0.1059, 0.3907, 0.1966], ["O", "2i", 0.2288, 0.4088, 0.9282], ["O", "2i", 0.3992, 0.7407, 0.2386], ["O", "2i", 0.471, 0.5508, 0.7107]], "relaxed_in": "r²SCAN", "starting_structure": "a guess, made by putting other elements into another crystal's structure, and relaxing or resizing it with learned potentials"}, "ground_state": {"method": "r²SCAN", "program": "dft", "energy_above_hull_meV_per_atom": 0, "magnetic_order": "none"}, "notes_on_the_results": {"notes": ["Without the coupling, neither edge is a threefold level that lies clear of the other bands, so no split-off energy is given."]}, "run_times": {"this_property": ["r²SCAN+SOC single point with band energies (16 atoms, 36 k-points, with a search for the band edges over many further k-points): 27 s on 16 vCPUs (Intel Xeon)."]}}